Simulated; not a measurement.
{"fragment": "CH2CCH2", "formula": "C3H4", "face": "IrSi(011)", "about": "Part of a network of reactions for the thermal atomic layer deposition of IrSi on itself. The slab was cut from the crystal at rev-vdW-DF2's lattice (a = 5.556, b = 3.295, c = 6.265 Å), and is 7.4 Å thick, with its lowest 50% of atoms held and Si outermost. In rev-vdW-DF2 it had the lowest surface energy, by only 1 to 3%, of 38 endings of 9 low-index faces that aren't polar, each in its smallest cell, at chemical potentials midway between those of the film's equilibria with its two neighbouring solids. In rev-vdW-DF2's tests of this slab with Cl, CO and an adatom, a finer k-mesh than the energies' moved an energy of adsorption by up to 0.03 eV (1.6%), and more held layers by 0.07 eV (4.1%), where the percentages are of those energies' mean size.", "method": "Plane-wave PAW DFT. rev-vdW-DF2 made the structures and vibrations, from starts that learned potentials proposed, and r²SCAN+rVV10, optB88-vdW and RPBE are single points on those structures. optB88-vdW is close kin to rev-vdW-DF2, so their agreement shows little, and RPBE has no dispersion, so it binds large fragments too weakly. A star marks what is adsorbed. Each fragment is alone in its cell on a clean face, where a film that grows is crowded and rough. Energies are electronic, with no zero-point energy unless they say so. The slab is Ir48Si48, with its lowest 48 atoms held, in a cell of 1.57 nm² by 22.5 Å, with a dipole correction. Its k-mesh is 2×2 shifted for structures and 2×2 shifted for energies, which are extrapolated from a Gaussian smearing of 0.2 eV. Each energy had a search for lower electronic states. rev-vdW-DF2's also tested for a magnet, and the other methods have spin only where it found one. Free molecules and solids were relaxed in rev-vdW-DF2 too, in cells and meshes of their own, and each method has one cutoff for them and the slab. Atoms count as bonded within 1.22 times the sum of their covalent radii plus 0.1 Å, and hollows of different stacking aren't told apart. Wavenumbers are with the slab held still, so by the reduced mass the stretch of a bond to one of its atoms is too low, by up to about half where that atom is much the lighter.", "search": "The learned potential PET-MAD relaxed 112 starts, which were made by docking it at random sites. It then tried 64 changes to the lowest. Another learned potential relaxed 144 more starts. DFT relaxed 5 of the proposed structures.", "known_errors": ["Against 9 binding energies of H, O and small molecules on Ru, Rh and Ir, derived from measurements, the mean absolute error was 0.33 eV (29% of the mean size) in rev-vdW-DF2, 0.49 (43%) in r²SCAN+rVV10, 0.33 (29%) in optB88-vdW and 0.29 (25%) in RPBE. In rev-vdW-DF2, all of them were too strong. RPBE's error is mostly that of NH₃ and two alkanes, which it binds too weakly or not at all. In rev-vdW-DF2, 7 differences between them of over 0.2 eV (0.61 on average) were 25% off, and 100% had the right sign. So rev-vdW-DF2 missed our pass mark (0.2 eV and 25%, with differences under 50% off and 85% right in sign). Trends between faces are barely tested. No measured case had a halogen, a precursor or a large ligand, or was on Mo or a compound.", "A random 75 early fragments were searched again, about three times as hard and from another seed. In rev-vdW-DF2 that found a state over 0.1 eV lower (3% of a mean formation energy) in 6 of them, by at most 0.8 eV. The larger ones among them had had about 50 to 65 starts on PET-MAD, where later ones have 112."], "first_starts_that_became_something_else_on_PET-MAD": {"cyclo[CCH2CH2]*": 1}, "adsorption_energy_eV": {"reaction": "CH2CCH2(g) → CH2CCH2*", "rev-vdW-DF2": -1.9, "r²SCAN+rVV10": -2.34, "optB88-vdW": -1.69, "RPBE": -0.93, "range": "1.41 eV, 82% of their mean size (0.65 eV without RPBE)", "signs": "agree"}, "formation_energy_eV": {"reaction": "3 CH4(g) → CH2CCH2* + 4 H2(g)", "rev-vdW-DF2": 2.81, "r²SCAN+rVV10": 2.86, "optB88-vdW": 2.95, "RPBE": 3.91, "range": "1.10 eV, 35% of their mean size (0.14 eV without RPBE)", "signs": "agree"}, "desorption": {"about": "Whole, by detailed balance with an ideal gas, assuming that every collision sticks with no barrier, on 15 sites a nm². It may react sooner. The adsorbate's atoms vibrate harmonically on a rigid slab, with imaginary modes and those under 50 cm⁻¹ raised to that, which understates the entropy of what is loosely bound.", "°C": [200, 300, 400], "rev-vdW-DF2_zero_point_change_on_adsorbing_eV": 0.11, "free_energy_of_adsorption_at_10_Pa_eV": {"rev-vdW-DF2": [-0.48, -0.2, 0.08], "r²SCAN+rVV10": [-0.92, -0.64, -0.36], "optB88-vdW": [-0.27, 0.01, 0.29], "RPBE": [0.49, 0.77, 1.05]}, "log10_rate_constant_per_s": {"rev-vdW-DF2": [-1.0, 2.3, 4.6], "r²SCAN+rVV10": [-5.7, -1.5, 1.4], "optB88-vdW": [1.2, 4.1, 6.2], "RPBE": [9.3, 10.8, 11.9], "range": [15.0, 12.3, 10.5], "range_without_RPBE": [6.9, 5.6, 4.8]}}, "in_rev-vdW-DF2": {"bonded": "C to 1 Ir; C to 1 Ir and 1 Si; C to 1 Si", "bonds_to_the_slab_Å": {"C1–Ir(s)": [2.31], "C4–Si(s)": [1.91], "C4–Ir(s)": [2.27], "C5–Si(s)": [1.93]}, "own_bonds_Å": {"C1–H2": 1.09, "C1–H3": 1.1, "C1–C4": 1.41, "C4–C5": 1.53, "C5–H6": 1.1, "C5–H7": 1.1}, "bader_charge_e": -1.22, "bader_charges_e": {"C1": -0.11, "H2": 0.06, "H3": 0.04, "C4": -0.68, "C5": -0.59, "H6": 0.04, "H7": 0.03}, "work_function_eV": {"clean": 4.95, "with_it": 4.71}, "d_band_centre_of_the_bonded_atoms_when_clean_eV": -2.13, "largest_move_of_a_slab_atom_Å": 0.3, "wavenumbers_cm-1": "154 226 278 322 446 506 597 694 762 868 912 1008 1053 1139 1285 1382 1442 2954 2999 3017 3088", "poses_and_their_eV_above_it_on_the_structures_mesh": [["C to 1 Si (×2); C to 1 Ir and 1 Si", 0.0], ["C to 1 Ir; C to 1 Ir and 1 Si; C to 1 Si", 0.0], ["C to 1 Ir; C to 2 Ir; C to 1 Si", 0.01], ["C to 1 Si (×2); C to 1 Ir", 0.09], ["C to 1 Ir (×2); C to 1 Ir and 1 Si", 0.21]], "structure_Å": "C1 0.00 0.00 1.39; H2 -0.16 1.08 1.34; H3 -0.79 -0.57 1.90; C4 1.31 -0.53 1.32; C5 1.55 -1.94 1.85; H6 2.58 -2.09 2.22; H7 0.83 -2.20 2.64; Ir(s) 0.39 -0.77 -0.75; Si(s) 2.53 0.34 0.13; Si(s) 1.27 -2.87 0.19"}, "run_times": ["a search for a fragment's poses with the learned potential PET-MAD (103 atoms): 599 s on 16 vCPUs (Intel Xeon).", "relaxations with a learned potential, and not DFT (103 atoms): 16 s on one shared H100.", "rev-vdW-DF2 relaxation of a slab, 6 runs (96 to 103 atoms): 55 to 117 s each on 16 vCPUs (AMD EPYC).", "rev-vdW-DF2 single point on a slab, with a search for lower electronic states, 4 runs (96 to 103 atoms): 24 to 547 s each on 16 vCPUs (AMD EPYC, Intel Xeon).", "r²SCAN+rVV10 single point on a slab, with a search for lower electronic states, 2 runs (96 to 103 atoms): 125 to 126 s each on 16 vCPUs (AMD EPYC).", "optB88-vdW single point on a slab, with a search for lower electronic states, 2 runs (96 to 103 atoms): 24 to 87 s each on 16 vCPUs (AMD EPYC, Intel Xeon).", "RPBE single point on a slab, with a search for lower electronic states, 2 runs (96 to 103 atoms): 22 to 37 s each on 16 vCPUs (AMD EPYC, Intel Xeon).", "rev-vdW-DF2 force constants of an adsorbate by finite differences in the DFT code, 2 runs (103 atoms): 667 to 804 s each on 16 vCPUs (Intel Xeon)."]}